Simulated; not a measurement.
{"formula": "BiRhTiO6", "space_group": "P312", "property": "lattice thermal conductivity", "of": {"temperature_K": 300}, "method": {"name": "the phonons' Boltzmann equation with three-phonon, four-phonon and isotope scattering but none by electrons, and wave-like tunnelling between branches, on forces from r²SCAN", "program": "The DFT code, phono3py 4.13 and FourPhonon 1.3, with our own scripts for the force constants", "known_error": "In our test on six metals, against the lattice's part in published calculations that have the electrons' scattering, three came within 15% and three were about 2 to 4 times too high, and four carbides and nitrides that we checked for their high values were 4 to 9 times too high."}, "notes": ["The crystal is taken as perfectly ordered, and any mixing of its elements on one kind of site, as in a solid solution, would usually lower the conductivity, and greatly if their masses differ widely.", "The conductivity is a mean over directions, for the perfect lattice as it is at 0 K, whether or not that survives to this temperature.", "The force constants were fitted to the forces in 158 randomly displaced supercells, without the long-range forces of Born charges, which need a gap.", "In r²SCAN the crystal has no gap, or one of under 0.1 eV. Heat that electrons carry, which is most of a good metal's, is left out, and so is their scattering of phonons. In our test, InAs, InSb and black phosphorus, whose calculated gaps are under 0.1 eV, came within 13% of their measured conductivities. Cu, TiC and θ-TaN came within 15% of the lattice's part in published calculations that have that scattering, but W was 4 times as high. Al was about 2 to 3.5 times as high as published even without it. TiN, HfN, TaC and NbC, which were checked for their high values, were 4 to 9 times as high as published lattice parts.", "The strongest bonds set the cubic forces' share, which says little of a loosely held atom.", "The carriers' medians are weighted by the heat that each mode carries, and that of the free path needn't be the product of the other two. These medians follow whichever modes still carry the heat, so more scattering can raise them.", "Branches are counted from the lowest at each wavevector.", "The phonons' mesh has 1,331 wavevectors, and a listed mode's share of the heat is that of all its equivalent wavevectors together. The modes nearest Γ also stand for the longer waves that the mesh misses, so their shares, and those of the lowest frequencies, depend on the mesh.", "Tunnelling between branches is in the conductivity, and is left out of the shares of the heat and of the medians.", "The heat capacity and the diffusivity too are the vibrations' alone.", "The supercells' electrons are smeared by 0.2 eV, which weakens any anomaly that comes from the Fermi surface.", "Wavevectors q are in the reciprocal axes of the conventional cell.", "The vibrations are calculated without spin–orbit coupling, which can shift them with such heavy atoms."], "structure": {"cell": {"a": 5.068, "c": 4.763}, "sites": [["Bi", "1a", 0, 0, 0], ["Rh", "1d", "1/3", "2/3", 0.5], ["Ti", "1f", "2/3", "1/3", 0.5], ["O", "6l", 0.3571, 0.0052, 0.73]], "relaxed_in": "r²SCAN", "starting_structure": "a calculated one from the Alexandria database"}, "values": {"conductivity_W_per_m_K": 5.4, "conductivity_by_axis_W_per_m_K": {"a": 5.7, "b": 5.7, "c": 4.8}, "isotopically_pure_conductivity_W_per_m_K": 5.4, "conductivity_in_100_nm_grains_W_per_m_K": 3.7, "frequency_below_which_heat_is_carried_in_100_nm_grains_cm-1": {"50%": 73, "90%": 189}, "percent_of_heat_by_the_lowest_three_branches_in_100_nm_grains": 77, "lattice_thermal_diffusivity_mm2_per_s": 2.0, "isochoric_heat_capacity_MJ_per_m3_K": 2.75, "heat_carriers": {"median_free_path_nm": 34, "median_speed_km_per_s": 2.8, "median_lifetime_ps": 11, "percent_of_heat_capacity_that_carries_half_the_heat": 0.84}, "frequency_below_which_heat_is_carried_cm-1": {"50%": 61, "90%": 156}, "percent_of_heat_by_frequency_cm-1": {"0 to 25": 14, "25 to 50": 26, "50 to 75": 26, "75 to 100": 14, "100 to 125": 7, "125 to 150": 3, "150 to 175": 3, "175 to 200": 2, "200 to 225": 2, "over 225": 4}, "percent_of_heat_by_branch": {"1": 30, "2": 27, "3": 27, "4": 3, "5": 2, "6": 3, "7 to 27": 8}, "modes_that_carry_the_most_heat": [{"branch": 1, "at": "q = (1/11, 0, 0)", "equivalent_wavevectors": 6, "frequency_cm-1": 22, "speed_km_per_s": 3.1, "lifetime_ps": 110, "percent_of_heat": 6.7}, {"branch": 3, "at": "q = (1/11, 0, 0)", "equivalent_wavevectors": 6, "frequency_cm-1": 38, "speed_km_per_s": 5.4, "lifetime_ps": 35, "percent_of_heat": 6.4}, {"branch": 1, "at": "q = (1/11, 0, 1/11)", "equivalent_wavevectors": 12, "frequency_cm-1": 25, "speed_km_per_s": 2.7, "lifetime_ps": 69, "percent_of_heat": 5.4}, {"branch": 2, "at": "q = (1/11, 0, 1/11)", "equivalent_wavevectors": 12, "frequency_cm-1": 32, "speed_km_per_s": 3.3, "lifetime_ps": 31, "percent_of_heat": 3.6}, {"branch": 3, "at": "q = (1/11, 0, 1/11)", "equivalent_wavevectors": 12, "frequency_cm-1": 51, "speed_km_per_s": 5.2, "lifetime_ps": 12, "percent_of_heat": 3.5}, {"branch": 2, "at": "q = (1/11, 0, 0)", "equivalent_wavevectors": 6, "frequency_cm-1": 25, "speed_km_per_s": 3.6, "lifetime_ps": 25, "percent_of_heat": 2.1}, {"branch": 3, "at": "q = (1/11, 1/11, 0)", "equivalent_wavevectors": 6, "frequency_cm-1": 64, "speed_km_per_s": 5.0, "lifetime_ps": 13, "percent_of_heat": 1.6}, {"branch": 1, "at": "q = (1/11, 1/11, 0)", "equivalent_wavevectors": 6, "frequency_cm-1": 37, "speed_km_per_s": 2.8, "lifetime_ps": 38, "percent_of_heat": 1.4}], "heat_capacity_weighted_anharmonic_linewidth_percent_of_frequency": 2.3, "cubic_forces_at_classical_thermal_displacements_percent_of_harmonic": 16, "four_phonon_percent_of_heat_carrying_phonons_scattering": 6, "tunnelling_percent_of_conductivity": 5}, "ground_state": {"method": "r²SCAN", "program": "dft", "energy_above_hull_meV_per_atom": 82, "magnetic_order": "none"}, "notes_on_the_results": {"notes": ["The conductivity would be 6% higher without four-phonon scattering, and unchanged in the relaxation-time approximation.", "Our own correction for the longest sound waves, which phono3py's mesh samples poorly, gives 13% of the conductivity.", "The grains' walls are taken to scatter every phonon. The conductivity in grains includes 0.26 W/(m K) of tunnelling, which was calculated again with the walls' scattering added to the modes' widths.", "Tunnelling isn't calculated again for the mean values without four-phonon scattering and with one isotope of each element, but is held at 0.26 W/(m K).", "By the fitted force constants, the lowest optical mode at Γ is 110 cm⁻¹, moving the atoms mostly along c, with 33% of its kinetic energy on Rh, 29% on Bi, 29% on O and 10% on Ti; and the lowest mode of the waves that double the cell, at L, is 62 cm⁻¹, moving the atoms mostly perpendicular to c, with 74% of its kinetic energy on Bi and 12% on Ti. A mode can be low because its atoms are heavy, so these shares needn't show which atom is held most loosely.", "A separate calculation of its harmonic spectrum, by frozen waves, found no imaginary mode at its own wavevectors."]}, "run_times": {"this_property": ["Drawing of randomly displaced supercells: 2 s on 4 vCPUs (AMD EPYC).", "r²SCAN single point, 162 runs: from 9 s (27 atoms, 60 k-points) to 76 s (45 atoms, 60 k-points) on 16 vCPUs, summing to 79 min.", "phono3py and FourPhonon, phonon Boltzmann transport with three-phonon scattering and randomly sampled four-phonon processes, after a fit of force constants to given forces (9 atoms, 1,331 three-phonon q-points): 3.5 min on 16 vCPUs (AMD EPYC).", "Together these used 22 vCPU-hours."]}}